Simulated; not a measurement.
{"material": "amorphous Ta₀.₉Ge₀.₁O₂.₄₅ on Si", "family": "amorphous insulators on silicon, germanium and other cubic channels", "design": {"channel": "Si", "host": "Ta", "guest": "Ge", "share": 0.1, "nitrogen": 0}, "what": "one periodic stack of amorphous Ta₀.₉Ge₀.₁O₂.₄₅ and Si(001), with two interfaces", "formula": "Ta28Ge3O92Si88", "method": "A stack is periodic, with two abrupt interfaces on Si(001), and has no native oxide, interlayer, hydrogen or fixed charge. The insulator has just enough extra anions to take the electrons of the faces' cut bonds. The insulator was melted and quenched between the faces by the learned potential PET-MAD, with every mass set to 25 u, under restraints that keep the channel whole, its back bonds free of anions, the anions apart and the film unpolarised. Then r²SCAN relaxed it for up to about eight steps at one k-point, with the channel's inner planes held, and lined up the two sides by the potentials at their atoms. The insulator's edges are medians over 6 cells of the glass alone, which PET-MAD quenched and r²SCAN relaxed. They are from PBE0 with 1/ε∞ of exact exchange, in one snapshot of PET-MAD's zero-point and 300 K vibrations. The channel's edges are HSE06's at r²SCAN's lattice, with the valence edge raised as spin–orbit coupling raises r²SCAN's. The code is our DFT code, but for the channel's lattice and spin–orbit shift and the glass's ε∞, which are VASP's.", "check_against_measurements": {"summary": "This method failed its check, against internal photoemission from one group on 12 channels and photoemission from seven groups on silicon. Between channels, a change in the insulator's conduction edge over the channel's valence edge was 0.68 eV off (root mean square), where 0.5 was allowed and predicting no change gives 0.70. A change of insulator was 0.69 eV off for electrons, against 0.64, and 0.87 for holes, against 0.92. Without silica, both were about twice as far off as predicting no change. Against internal photoemission, the conduction edges of insulators other than silica lay 0.5 eV too low on silicon, on average, and 0.5 eV too high on germanium. Barriers for holes were 0.7 eV too high on average, and Al₂O₃'s and HfO₂'s on silicon 0.9 to 2.3 eV too high. Nine of the alloy channels weren't compared, SiGe among them. The channel's gap, which the barrier for electrons subtracts, is unchecked, as are the density, the permittivity and the bonds.", "properties": {}}, "caveats": ["The potential feels no long-range field, and it sets where the ions near the interface end up, and so the interface's dipole. Melting eight pairs again in r²SCAN moved their mean barriers by up to 0.7 eV, and the standard errors leave that out.", "A stack has a gap if r²SCAN gives it over 0.3 eV at its one k-point. The others are averaged in, and the mean is unsound if they are the majority.", "By our own rule, a cell is partly crystallised if its cations' strongest Bragg peak is over half a perfect crystal's. Glassy ones have 0.15 to 0.4 of it, and some lie between.", "The hybrid's gaps of these glasses can miss those of real films by about 2 eV either way. Silica's is 9.9 eV against a measured 8.9 (Afanas'ev and Stesmans, 2000)."], "against_photoemission": "This very pair wasn't compared. In the check's Ta₂O₅ on Si, the barrier for holes is 0.53 eV above one group's measured value. This design may miss by another amount.", "this_stack": {"electron_barrier_ev": null, "hole_barrier_ev": null, "r2scan_gap_at_one_k_point_ev": 0.018}, "mean_of_all_stacks": {"electron_barrier_ev": null, "hole_barrier_ev": null, "percent_with_a_gap": 10.0}, "partly_crystallised": false, "strongest_bragg_peak_of_the_cations": 0.432, "mean_atom_of_the_channel_faces": {"bonds_to_insulator_anions": 2.062, "bonds_to_insulator_cations": 0.0, "bonds_along_the_face": 0.0, "share_with_under_four_bonds": 0.0}, "largest_force_left_ev_angstrom": 0.097, "quench_ps": 13.8, "structure_from_learned_potential": {"lattice_angstrom": [[10.88, 0.0, 0.0], [0.0, 10.88, 0.0], [0.0, 0.0, 32.273]], "sites_fractional": [["Si", 0.9661, 0.9754, 0.4206], ["Si", 0.2623, 0.2672, 0.4245], ["Si", 0.0203, 0.5187, 0.4185], ["Si", 0.2205, 0.7266, 0.4205], ["Si", 0.5154, 0.0216, 0.4234], ["Si", 0.7255, 0.2244, 0.426], ["Si", 0.4654, 0.4777, 0.4256], ["Si", 0.7617, 0.7719, 0.4181], ["Si", 0.1266, 0.3732, 0.3788], ["Si", 0.3725, 0.1278, 0.3814], ["Si", 0.119, 0.8755, 0.3801], ["Si", 0.3704, 0.6222, 0.3806], ["Si", 0.6197, 0.3744, 0.3847], ["Si", 0.8666, 0.1252, 0.3801], ["Si", 0.6197, 0.8809, 0.3785], ["Si", 0.8723, 0.6252, 0.379], ["Si", 0.9978, 0.2481, 0.3384], ["Si", 0.2493, 0.0003, 0.3389], ["Si", 0.998, 0.749, 0.3367], ["Si", 0.2495, 0.4988, 0.3366], ["Si", 0.4998, 0.2511, 0.3387], ["Si", 0.7477, 0.0006, 0.3363], ["Si", 0.4971, 0.7486, 0.3384], ["Si", 0.7454, 0.4964, 0.3393], ["Si", 0.125, 0.125, 0.295], ["Si", 0.375, 0.375, 0.295], ["Si", 0.125, 0.625, 0.295], ["Si", 0.375, 0.875, 0.295], ["Si", 0.625, 0.125, 0.295], ["Si", 0.875, 0.375, 0.295], ["Si", 0.625, 0.625, 0.295], ["Si", 0.875, 0.875, 0.295], ["Si", 0.0, 0.0, 0.2528], ["Si", 0.25, 0.25, 0.2528], ["Si", 0.0, 0.5, 0.2528], ["Si", 0.25, 0.75, 0.2528], ["Si", 0.5, 0.0, 0.2528], ["Si", 0.75, 0.25, 0.2528], ["Si", 0.5, 0.5, 0.2528], ["Si", 0.75, 0.75, 0.2528], ["Si", 0.125, 0.375, 0.2107], ["Si", 0.375, 0.125, 0.2107], ["Si", 0.125, 0.875, 0.2107], ["Si", 0.375, 0.625, 0.2107], ["Si", 0.625, 0.375, 0.2107], ["Si", 0.875, 0.125, 0.2107], ["Si", 0.625, 0.875, 0.2107], ["Si", 0.875, 0.625, 0.2107], ["Si", 0.0, 0.25, 0.1686], ["Si", 0.25, 0.0, 0.1686], ["Si", 0.0, 0.75, 0.1686], ["Si", 0.25, 0.5, 0.1686], ["Si", 0.5, 0.25, 0.1686], ["Si", 0.75, 0.0, 0.1686], ["Si", 0.5, 0.75, 0.1686], ["Si", 0.75, 0.5, 0.1686], ["Si", 0.125, 0.125, 0.1264], ["Si", 0.375, 0.375, 0.1264], ["Si", 0.125, 0.625, 0.1264], ["Si", 0.375, 0.875, 0.1264], ["Si", 0.625, 0.125, 0.1264], ["Si", 0.875, 0.375, 0.1264], ["Si", 0.625, 0.625, 0.1264], ["Si", 0.875, 0.875, 0.1264], ["Si", 0.0008, 0.9989, 0.0854], ["Si", 0.2475, 0.2554, 0.0855], ["Si", 0.0003, 0.4994, 0.0845], ["Si", 0.2513, 0.7502, 0.0838], ["Si", 0.4972, 0.0033, 0.0832], ["Si", 0.7462, 0.2539, 0.0829], ["Si", 0.5022, 0.4988, 0.0842], ["Si", 0.7449, 0.755, 0.0854], ["Si", 0.1287, 0.3808, 0.0419], ["Si", 0.3741, 0.1369, 0.0437], ["Si", 0.1268, 0.8764, 0.0427], ["Si", 0.3774, 0.624, 0.0429], ["Si", 0.6239, 0.379, 0.039], ["Si", 0.8753, 0.1253, 0.0446], ["Si", 0.6238, 0.8802, 0.0412], ["Si", 0.8716, 0.627, 0.0464], ["Si", 0.0142, 0.2366, 0.0037], ["Si", 0.223, 0.0362, 0.0045], ["Si", 0.9811, 0.7616, 0.0044], ["Si", 0.2794, 0.4797, 0.999], ["Si", 0.4921, 0.2563, 0.9965], ["Si", 0.7806, 0.9775, 0.0022], ["Si", 0.5173, 0.7326, 0.0008], ["Si", 0.7317, 0.534, 0.0006], ["O", 0.3486, 0.5338, 0.7875], ["O", 0.7368, 0.4989, 0.491], ["O", 0.1789, 0.8887, 0.8077], ["Ta", 0.3545, 0.8724, 0.5039], ["Ge", 0.7568, 0.1559, 0.7448], ["Ta", 0.174, 0.0315, 0.6773], ["O", 0.6803, 0.1927, 0.7897], ["O", 0.0569, 0.6611, 0.6816], ["Ta", 0.3847, 0.2934, 0.8956], ["O", 0.1198, 0.6232, 0.4337], ["O", 0.8968, 0.2314, 0.7411], ["O", 0.0557, 0.4301, 0.8234], ["Ta", 0.4826, 0.1571, 0.69], ["Ta", 0.559, 0.8021, 0.8326], ["O", 0.2652, 0.6055, 0.6329], ["O", 0.1198, 0.184, 0.7033], ["O", 0.7915, 0.2667, 0.468], ["Ta", 0.7156, 0.2205, 0.6381], ["O", 0.8993, 0.6126, 0.7904], ["O", 0.0228, 0.6924, 0.9624], ["O", 0.9434, 0.3012, 0.9661], ["O", 0.0474, 0.4719, 0.9013], ["O", 0.7113, 0.2863, 0.9212], ["O", 0.4525, 0.7821, 0.9594], ["Ta", 0.0974, 0.1178, 0.5054], ["O", 0.1792, 0.9358, 0.7248], ["O", 0.6745, 0.2084, 0.6995], ["Ta", 0.1327, 0.645, 0.9186], ["Ta", 0.5153, 0.1403, 0.8027], ["Ta", 0.5125, 0.7343, 0.7356], ["O", 0.6151, 0.1562, 0.9916], ["O", 0.8666, 0.8702, 0.4341], ["O", 0.8025, 0.5015, 0.9583], ["O", 0.1138, 0.1308, 0.9903], ["O", 0.5021, 0.5448, 0.4682], ["O", 0.4046, 0.7957, 0.7835], ["Ta", 0.886, 0.6664, 0.5677], ["Ta", 0.8672, 0.3935, 0.5035], ["Ta", 0.3708, 0.8932, 0.9213], ["O", 0.4254, 0.8248, 0.8706], ["O", 0.7595, 0.0151, 0.9541], ["O", 0.203, 0.8834, 0.6404], ["Ta", 0.4162, 0.4375, 0.7438], ["O", 0.0396, 0.0541, 0.6402], ["Ge", 0.8189, 0.9479, 0.8739], ["O", 0.6067, 0.8282, 0.6991], ["O", 0.1297, 0.6769, 0.7606], ["O", 0.5826, 0.5402, 0.5553], ["O", 0.3017, 0.8011, 0.5592], ["O", 0.3467, 0.7466, 0.7126], ["O", 0.451, 0.4499, 0.8952], ["O", 0.7856, 0.3526, 0.5568], ["O", 0.6819, 0.7193, 0.4555], ["O", 0.6398, 0.366, 0.6225], ["O", 0.2632, 0.4676, 0.7149], ["O", 0.0076, 0.2589, 0.5159], ["O", 0.5001, 0.0856, 0.741], ["Ta", 0.6155, 0.6351, 0.5035], ["O", 0.804, 0.6738, 0.7063], ["O", 0.0143, 0.6885, 0.873], ["O", 0.8709, 0.2781, 0.6593], ["O", 0.2662, 0.7818, 0.4656], ["O", 0.3643, 0.3712, 0.4377], ["O", 0.8825, 0.8432, 0.5857], ["O", 0.9693, 0.4476, 0.4579], ["Ta", 0.2205, 0.0397, 0.8318], ["O", 0.2195, 0.7905, 0.9225], ["O", 0.7905, 0.1161, 0.5986], ["Ta", 0.954, 0.654, 0.7347], ["O", 0.6257, 0.6349, 0.989], ["O", 0.512, 0.0012, 0.9236], ["O", 0.5199, 0.6274, 0.8405], ["O", 0.5317, 0.5608, 0.7287], ["O", 0.944, 0.5378, 0.5354], ["O", 0.5702, 0.1203, 0.6398], ["Ta", 0.1048, 0.32, 0.8688], ["O", 0.8348, 0.9338, 0.6591], ["O", 0.333, 0.0891, 0.6685], ["O", 0.335, 0.1067, 0.7976], ["O", 0.621, 0.1205, 0.4377], ["O", 0.7012, 0.8263, 0.8632], ["O", 0.4415, 0.319, 0.696], ["O", 0.0651, 0.7024, 0.5848], ["Ta", 0.8537, 0.3744, 0.9197], ["O", 0.2023, 0.2047, 0.4652], ["O", 0.7151, 0.074, 0.8792], ["O", 0.2885, 0.3657, 0.8471], ["O", 0.7631, 0.9974, 0.7418], ["O", 0.2937, 0.9875, 0.965], ["O", 0.4505, 0.9665, 0.465], ["O", 0.9508, 0.2616, 0.8859], ["O", 0.3803, 0.3735, 0.9912], ["Ta", 0.9518, 0.5554, 0.843], ["O", 0.6303, 0.761, 0.7783], ["O", 0.004, 0.4651, 0.7218], ["O", 0.8806, 0.8672, 0.9947], ["O", 0.2479, 0.0097, 0.5165], ["O", 0.5475, 0.9802, 0.8179], ["O", 0.4756, 0.2338, 0.9433], ["Ta", 0.2398, 0.8019, 0.7581], ["O", 0.2289, 0.5438, 0.9569], ["Ta", 0.9208, 0.0004, 0.6012], ["Ta", 0.635, 0.1194, 0.9303], ["Ta", 0.1621, 0.5287, 0.6737], ["O", 0.4687, 0.3169, 0.7793], ["O", 0.0196, 0.0398, 0.5553], ["Ta", 0.9947, 0.3057, 0.6986], ["O", 0.1076, 0.1672, 0.836], ["O", 0.0131, 0.0299, 0.4652], ["O", 0.2851, 0.0229, 0.8835], ["O", 0.2182, 0.2712, 0.913], ["O", 0.7949, 0.5722, 0.6057], ["O", 0.2505, 0.6138, 0.87], ["O", 0.8212, 0.484, 0.871], ["Ge", 0.6949, 0.4614, 0.582], ["Ta", 0.7875, 0.859, 0.7064], ["O", 0.4959, 0.7685, 0.514], ["Ta", 0.3754, 0.5318, 0.8462], ["Ta", 0.2128, 0.7511, 0.6046], ["O", 0.4841, 0.2019, 0.8587], ["O", 0.941, 0.8287, 0.7367], ["O", 0.0921, 0.3894, 0.6517], ["O", 0.7582, 0.7097, 0.5332]]}, "structure_after_r2scan": {"lattice_angstrom": [[10.88, 0.0, 0.0], [0.0, 10.88, 0.0], [0.0, 0.0, 32.273]], "sites_fractional": [["Si", 0.9695, 0.9731, 0.4215], ["Si", 0.2676, 0.2668, 0.4225], ["Si", 0.0229, 0.5174, 0.4168], ["Si", 0.2224, 0.724, 0.4193], ["Si", 0.5191, 0.0189, 0.4221], ["Si", 0.7271, 0.2225, 0.4249], ["Si", 0.4695, 0.4773, 0.4244], ["Si", 0.7647, 0.7706, 0.418], ["Si", 0.129, 0.3717, 0.3777], ["Si", 0.3751, 0.1251, 0.3803], ["Si", 0.121, 0.8752, 0.3801], ["Si", 0.3739, 0.6221, 0.3799], ["Si", 0.6231, 0.3742, 0.384], ["Si", 0.8708, 0.124, 0.3806], ["Si", 0.6231, 0.8791, 0.3778], ["Si", 0.8737, 0.6249, 0.3784], ["Si", 0.9984, 0.2478, 0.338], ["Si", 0.2495, 1.0, 0.3384], ["Si", 0.9989, 0.7497, 0.3368], ["Si", 0.251, 0.4994, 0.3364], ["Si", 0.5012, 0.2513, 0.3385], ["Si", 0.7498, 0.0014, 0.3365], ["Si", 0.4986, 0.7491, 0.3379], ["Si", 0.7466, 0.4967, 0.3388], ["Si", 0.125, 0.125, 0.295], ["Si", 0.375, 0.375, 0.295], ["Si", 0.125, 0.625, 0.295], ["Si", 0.375, 0.875, 0.295], ["Si", 0.625, 0.125, 0.295], ["Si", 0.875, 0.375, 0.295], ["Si", 0.625, 0.625, 0.295], ["Si", 0.875, 0.875, 0.295], ["Si", 0.0, 0.0, 0.2528], ["Si", 0.25, 0.25, 0.2528], ["Si", 0.0, 0.5, 0.2528], ["Si", 0.25, 0.75, 0.2528], ["Si", 0.5, 0.0, 0.2528], ["Si", 0.75, 0.25, 0.2528], ["Si", 0.5, 0.5, 0.2528], ["Si", 0.75, 0.75, 0.2528], ["Si", 0.125, 0.375, 0.2107], ["Si", 0.375, 0.125, 0.2107], ["Si", 0.125, 0.875, 0.2107], ["Si", 0.375, 0.625, 0.2107], ["Si", 0.625, 0.375, 0.2107], ["Si", 0.875, 0.125, 0.2107], ["Si", 0.625, 0.875, 0.2107], ["Si", 0.875, 0.625, 0.2107], ["Si", 0.0, 0.25, 0.1686], ["Si", 0.25, 0.0, 0.1686], ["Si", 0.0, 0.75, 0.1686], ["Si", 0.25, 0.5, 0.1686], ["Si", 0.5, 0.25, 0.1686], ["Si", 0.75, 0.0, 0.1686], ["Si", 0.5, 0.75, 0.1686], ["Si", 0.75, 0.5, 0.1686], ["Si", 0.125, 0.125, 0.1264], ["Si", 0.375, 0.375, 0.1264], ["Si", 0.125, 0.625, 0.1264], ["Si", 0.375, 0.875, 0.1264], ["Si", 0.625, 0.125, 0.1264], ["Si", 0.875, 0.375, 0.1264], ["Si", 0.625, 0.625, 0.1264], ["Si", 0.875, 0.875, 0.1264], ["Si", 0.0019, 0.9977, 0.0851], ["Si", 0.2494, 0.2535, 0.0846], ["Si", 0.0019, 0.4978, 0.0839], ["Si", 0.2517, 0.7491, 0.0836], ["Si", 0.4993, 0.0012, 0.0829], ["Si", 0.7481, 0.2514, 0.083], ["Si", 0.5022, 0.498, 0.0843], ["Si", 0.7469, 0.7522, 0.0847], ["Si", 0.1289, 0.3778, 0.0405], ["Si", 0.3757, 0.1327, 0.0426], ["Si", 0.1271, 0.874, 0.0419], ["Si", 0.3772, 0.6219, 0.0425], ["Si", 0.6242, 0.3759, 0.0399], ["Si", 0.8762, 0.1231, 0.0438], ["Si", 0.6249, 0.8768, 0.0402], ["Si", 0.8725, 0.6231, 0.0449], ["Si", 0.0155, 0.2322, 0.0025], ["Si", 0.2235, 0.0319, 0.0034], ["Si", 0.9829, 0.7583, 0.0032], ["Si", 0.2828, 0.4751, 0.9984], ["Si", 0.4913, 0.2526, 0.9946], ["Si", 0.784, 0.9726, 0.002], ["Si", 0.5195, 0.7266, 0.0007], ["Si", 0.731, 0.5279, 0.9999], ["O", 0.3691, 0.5084, 0.7883], ["O", 0.7414, 0.4956, 0.4903], ["O", 0.2022, 0.8794, 0.8076], ["Ta", 0.3596, 0.8673, 0.5025], ["Ge", 0.7795, 0.1412, 0.7384], ["Ta", 0.1935, 0.0138, 0.6759], ["O", 0.7063, 0.1592, 0.7851], ["O", 0.0899, 0.6473, 0.6803], ["Ta", 0.3819, 0.2576, 0.891], ["O", 0.1211, 0.6215, 0.4327], ["O", 0.9162, 0.2228, 0.7375], ["O", 0.0628, 0.4158, 0.822], ["Ta", 0.5001, 0.1436, 0.6867], ["Ta", 0.5659, 0.7868, 0.8352], ["O", 0.2881, 0.5888, 0.6285], ["O", 0.1398, 0.17, 0.7001], ["O", 0.7918, 0.2634, 0.4676], ["Ta", 0.7335, 0.2169, 0.6346], ["O", 0.9205, 0.5999, 0.7874], ["O", 0.0281, 0.6901, 0.961], ["O", 0.9458, 0.2918, 0.9633], ["O", 0.0468, 0.4609, 0.8994], ["O", 0.7129, 0.2824, 0.9178], ["O", 0.4519, 0.7742, 0.9587], ["Ta", 0.1081, 0.1192, 0.5043], ["O", 0.2031, 0.9246, 0.7245], ["O", 0.693, 0.2027, 0.6955], ["Ta", 0.1378, 0.6393, 0.9175], ["Ta", 0.5381, 0.122, 0.8], ["Ta", 0.5364, 0.7172, 0.7374], ["O", 0.6206, 0.165, 0.9892], ["O", 0.8687, 0.8689, 0.4345], ["O", 0.8015, 0.4919, 0.9574], ["O", 0.1159, 0.1275, 0.9888], ["O", 0.5052, 0.5411, 0.4676], ["O", 0.4232, 0.7754, 0.7848], ["Ta", 0.8974, 0.6673, 0.5642], ["Ta", 0.8718, 0.3893, 0.5015], ["Ta", 0.3774, 0.8885, 0.9216], ["O", 0.4258, 0.8269, 0.8686], ["O", 0.7607, 0.0149, 0.9541], ["O", 0.2271, 0.8695, 0.6392], ["Ta", 0.4398, 0.4215, 0.7438], ["O", 0.0482, 0.0257, 0.6426], ["Ge", 0.8202, 0.9317, 0.8837], ["O", 0.6345, 0.8037, 0.6997], ["O", 0.1521, 0.6653, 0.7603], ["O", 0.5896, 0.5349, 0.5552], ["O", 0.2963, 0.7877, 0.5556], ["O", 0.3726, 0.7381, 0.7131], ["O", 0.453, 0.4155, 0.8939], ["O", 0.7976, 0.3526, 0.5567], ["O", 0.6843, 0.7154, 0.4547], ["O", 0.6571, 0.3666, 0.6226], ["O", 0.2904, 0.4597, 0.7129], ["O", 0.0118, 0.258, 0.5125], ["O", 0.5217, 0.0689, 0.7371], ["Ta", 0.6191, 0.6313, 0.5033], ["O", 0.8325, 0.6482, 0.7026], ["O", 0.0234, 0.6789, 0.8711], ["O", 0.8922, 0.2668, 0.6556], ["O", 0.2707, 0.7782, 0.4641], ["O", 0.3683, 0.3709, 0.4356], ["O", 0.9152, 0.8512, 0.5656], ["O", 0.9704, 0.4432, 0.4553], ["Ta", 0.241, 0.0336, 0.8298], ["O", 0.2246, 0.7846, 0.9178], ["O", 0.8092, 0.1023, 0.5977], ["Ta", 0.9808, 0.6351, 0.7326], ["O", 0.6258, 0.6285, 0.9871], ["O", 0.5202, 0.9902, 0.9256], ["O", 0.5221, 0.6148, 0.8455], ["O", 0.5548, 0.5445, 0.7291], ["O", 0.9511, 0.5413, 0.5312], ["O", 0.588, 0.1175, 0.6355], ["Ta", 0.1037, 0.303, 0.8672], ["O", 0.8573, 0.8767, 0.6456], ["O", 0.3505, 0.0759, 0.6652], ["O", 0.3543, 0.0975, 0.7942], ["O", 0.6219, 0.1199, 0.4365], ["O", 0.7006, 0.8142, 0.869], ["O", 0.4568, 0.3031, 0.6949], ["O", 0.0685, 0.6908, 0.5909], ["Ta", 0.8568, 0.3696, 0.918], ["O", 0.2108, 0.2049, 0.4638], ["O", 0.721, 0.0624, 0.8791], ["O", 0.2943, 0.3393, 0.8442], ["O", 0.7971, 0.989, 0.7241], ["O", 0.2894, 0.9813, 0.9626], ["O", 0.4565, 0.959, 0.463], ["O", 0.9483, 0.2504, 0.8825], ["O", 0.387, 0.3717, 0.9896], ["Ta", 0.9617, 0.5433, 0.842], ["O", 0.6462, 0.7389, 0.7823], ["O", 0.0316, 0.4514, 0.7188], ["O", 0.8824, 0.863, 0.9916], ["O", 0.2576, 0.0068, 0.5144], ["O", 0.5631, 0.9607, 0.8148], ["O", 0.4685, 0.2188, 0.9419], ["Ta", 0.2622, 0.7902, 0.7584], ["O", 0.2321, 0.5386, 0.9561], ["Ta", 0.9407, 0.9888, 0.5975], ["Ta", 0.6379, 0.1171, 0.9285], ["Ta", 0.1897, 0.5123, 0.6705], ["O", 0.5011, 0.2988, 0.7769], ["O", 0.048, 0.0577, 0.5582], ["Ta", 0.0172, 0.2925, 0.6949], ["O", 0.1177, 0.1505, 0.8335], ["O", 0.0203, 0.0256, 0.4661], ["O", 0.3118, 0.0425, 0.8817], ["O", 0.2143, 0.2581, 0.9114], ["O", 0.8075, 0.5755, 0.6036], ["O", 0.2571, 0.5896, 0.8705], ["O", 0.8254, 0.4765, 0.8681], ["Ge", 0.7069, 0.4632, 0.5818], ["Ta", 0.8148, 0.8322, 0.6979], ["O", 0.501, 0.7645, 0.5139], ["Ta", 0.385, 0.5082, 0.8483], ["Ta", 0.2244, 0.7358, 0.6038], ["O", 0.506, 0.1845, 0.8556], ["O", 0.964, 0.811, 0.7305], ["O", 0.1171, 0.3734, 0.6486], ["O", 0.7589, 0.7043, 0.5328]]}, "definitions": "The barrier for holes is the channel's valence edge less the insulator's, and that for electrons is the insulator's conduction edge less the channel's. By our own rule, the glass's valence edge passes over one filled level for every 20 anions, which in oxides usually puts it 0.2 to 0.7 eV under the highest, and with nitrogen can put it further. Its conduction edge passes over up to as many empty levels that are spread over fewer than ten atoms.", "notes_on_the_results": {"why_null": "Most of this design's stacks have no gap, so charge can cross their interfaces and pin the line-up. The mean barriers are left null, as are those of each stack with no gap."}, "run_times": ["r²SCAN and HSE06 on the channel's crystal in our DFT code (8 atoms): 26 s on 16 vCPUs (Intel Xeon).", "melt, quench and vibrations of the glass with PET-MAD, 6 runs (100 atoms): 2,168 to 2,248 s each on 4 vCPUs (AMD EPYC).", "r²SCAN relaxation of the glass in our DFT code, 6 runs (100 atoms): 132 to 803 s each on 16 vCPUs (AMD EPYC, Intel Xeon).", "levels of the glass in our DFT code, once with HSE06 and twice with dielectric-dependent PBE0, 6 runs (100 atoms): 270 to 568 s each on 16 vCPUs (AMD EPYC, Intel Xeon).", "melt and quench of the insulator on the channel with PET-MAD, 10 runs (211 atoms): 641 to 1,062 s each on 16 vCPUs (AMD EPYC, Intel Xeon).", "r²SCAN relaxation of the stack in our DFT code, 10 runs (211 atoms): 128 to 222 s each on 16 vCPUs (AMD EPYC, Intel Xeon)."]}